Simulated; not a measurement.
{"formula": "TiFe", "space_group": "Pm-3m", "property": "relaxed structure and ground state", "method": {"name": "rev-vdW-DF2", "program": "VASP 6.6.1", "in_general": "The crystal is relaxed with density functional theory in VASP, a plane-wave PAW code, using rev-vdW-DF2, a nonlocal van der Waals functional, with spin. DFT starts from a learned potential's guess (PET-MAD or PET-OMat) where that lies near the starting structure, and from the starting structure too where the guess goes far. A few collinear magnetic orders are tried wherever a moment survives, and the relaxation keeps the starting symmetry unless such an order lowers it. All this is at 0 K, for perfectly ordered crystals, without zero-point energy, spin–orbit coupling or a Hubbard U. VASP gives the energies, forces and stresses, and our own optimiser moves the atoms and the cell, with the stress corrected for the finite cutoff."}, "values": {"volume_Å3_per_atom": 12.61, "density_g_per_cm3": 6.83, "formation_energy_eV_per_atom": -0.469, "band_gap_eV": 0.0, "magnetic_order": "none"}, "structure": {"cell": {"a": 2.933}, "sites": [["Ti", "1a", 0, 0, 0], ["Fe", "1b", 0.5, 0.5, 0.5]], "relaxed_in": "rev-vdW-DF2", "starting_structure": "a measured one from the Crystallography Open Database", "before_relaxation": {"space_group": "Pm-3m", "cell": {"a": 2.976}, "sites": [["Ti", "1a", 0, 0, 0], ["Fe", "1b", 0.5, 0.5, 0.5]]}}, "measured": ["Measured at an unlisted temperature: a = 2.976 Å (Ray et al., Metallurgical Transactions 3, 627, 1972; COD 1522778). The relaxed volume is 4.3% smaller."], "notes_on_the_results": {"notes": ["Relaxed TiFe: space group Pm-3m, 2 atoms in the primitive cell, 12.61 Å³ per atom, 6.83 g/cm³", "Neighbours: Ti has 8 Fe at 2.54 Å and 6 Ti at 2.93 Å. Fe has 8 Ti at 2.54 Å and 6 Fe at 2.93 Å.", "Formation energy: −0.469 eV per atom, from ω-Ti (space group P6/mmm; rev-vdW-DF2 puts this form 11 meV per atom lower than hcp Ti) and ferromagnetic bcc Fe (space group Im-3m).", "Magnetism: no moments. No lower state came from starting with parallel or opposed spins.", "Band gap (rev-vdW-DF2): none, so it is a metal. Its electrons could fill whole bands, but these overlap the next by at least 1.01 eV. The density of states at the Fermi level, averaged over about 0.1 eV, is 0.25 per eV per atom."]}, "run_times": {"this_calculation": ["VASP, rev-vdW-DF2 single point, 15 runs (light settings): from 14 s (2 atoms, 2,048 k-points) to 2.0 min (8 atoms, 512 k-points, spin-polarised) on 16 vCPUs, summing to 12 min.", "The learned potential PET-OMat, finite-difference Hessian to precondition DFT's relaxation, 2 runs (2 atoms): 11 s each on 4 vCPUs (AMD EPYC).", "VASP, rev-vdW-DF2 relaxation, 2 runs (2 atoms): 41 s (2,048 k-points, 2 steps) and 71 s (4,394 k-points, 3 steps) on 16 vCPUs (AMD EPYC).", "VASP, rev-vdW-DF2 single point with band energies (2 atoms, 13×13×13 k-mesh, bands at 176 k-points): 55 s on 16 vCPUs (AMD EPYC).", "Together these used 3.9 vCPU-hours."]}}